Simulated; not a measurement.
{"formula": "FeCuGe", "space_group": "P4/nmm", "property": "orbital make-up of the electronic states", "method": {"name": "r²SCAN, with Löwdin's projections of the states", "program": "our DFT code", "known_error": "In our tests on 61 crystals, our DFT code and VASP agreed within 0.05 eV on a centre and 1 point on a share nine times in ten, but another choice of orbitals often changes a share by 10 to 60% of itself, and typically moves a centre by 0.1 eV, or by 0.3 for an early metal's d and 0.7 for a metal's p."}, "notes": ["Our DFT code projects the states on free atoms' orbitals, made orthogonal by Löwdin's method, and our own script averages over energy, so counts and shares are approximate.", "A shell's centre is the mean energy of the middle 80% of its filled states, over all its element's atoms, and its marks are the means around their 10% and 90% points. Its count includes its share of the bonds, so a formally empty shell has one too.", "Energies are from the Fermi level, and states are counted down to −12 eV, or −17 for Ge 4s and Ge 4p. A shell may have gaps between its marks, so its centre is a mean and needn't be a level. Weight in a distant band can pull a mark far out, and the centre too.", "Densities of states are of both spins, and are converged to about 5%, except beside narrow peaks and in dips. Those at the Fermi level are averaged over about 0.1 eV, so beside a steep edge they take in its tail.", "The rest of the states lies in shells that aren't named, such as most elements' outer s, or in no orbital, as between the atoms. Most metals' empty p shells aren't projected on, so their neighbours' counts and shares take in part of that weight.", "The remaining notes are on the crystal's structure and ground state.", "r²SCAN puts the magnetic metals Cr, Fe and Co too low in energy beside many of their compounds, so one that has been made can seem unstable, most of all where that element is among its competing phases.", "r²SCAN can give a metal moments that are too large, or that the real one lacks, and can choose the wrong order."], "values": {"filled_shells": {"Fe 3d": {"electrons_per_atom": 6.8, "centre_eV": -2.73, "lower_mark_eV": -4.8, "upper_mark_eV": -0.8}, "Cu 3d": {"electrons_per_atom": 9.7, "centre_eV": -3.39, "lower_mark_eV": -4.5, "upper_mark_eV": -2.0}, "Ge 4s": {"electrons_per_atom": 1.6, "centre_eV": -8.89, "lower_mark_eV": -11.0, "upper_mark_eV": -2.5}, "Ge 4p": {"electrons_per_atom": 3.2, "centre_eV": -3.73, "lower_mark_eV": -6.7, "upper_mark_eV": -0.7}}, "states_at_the_fermi_level_per_eV_per_atom": 0.49, "mean_states_per_eV_per_atom_in_ranges_from_the_fermi_level": {"−1.5 to 0 eV": 0.62, "−0.3 to 0 eV": 0.54, "0 to 0.3 eV": 0.46, "0 to 1.5 eV": 0.45}, "shares_at_the_fermi_level_percent": {"Fe 3d": 47, "Ge 4p": 30, "Cu 3d": 11, "Ge 4s": 4, "the rest": 8}, "states_at_the_fermi_level_per_eV_per_atom_of_its_element": {"Fe 3d": 0.69, "Cu 3d": 0.16, "Ge 4s": 0.053, "Ge 4p": 0.44}}, "structure": {"origin_choice": 2, "cell": {"a": 3.61, "c": 6.13}, "sites": [["Fe", "2a", 0.75, 0.25, 0], ["Cu", "2c", 0.25, 0.25, 0.3094], ["Ge", "2c", 0.25, 0.25, 0.7043]], "relaxed_in": "r²SCAN", "starting_structure": "a calculated one from the Alexandria database"}, "ground_state": {"method": "r²SCAN", "program": "our DFT code", "energy_above_hull_meV_per_atom": 94, "magnetic_order": "ferromagnetic"}, "notes_on_the_results": {"notes": ["Within 1.5 eV of the Fermi level the density of states, per eV and atom and averaged over about 0.1 eV, is highest (0.99) at the upper end of that range. Within 1.5 eV of the Fermi level it is lowest (0.31) at +0.90 eV."]}, "run_times": {"this_property": ["Our DFT code, r²SCAN single point with density of states (6 atoms, 600 k-points, 3,564-point k-mesh for the density of states, spin-polarised): 15 s on 16 vCPUs (AMD EPYC)."]}}